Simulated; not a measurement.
{"material": "amorphous SiO₂/largely crystalline HfO₂ with an oxide layer of 50% Ta and 50% Y", "family": "dipole layers between amorphous silica and largely crystalline hafnia", "design": {"dopant": "Y", "codopant": "Ta", "share": 50}, "added_cations_1e14_per_cm2": {"Ta": 3.63, "Y": 3.63}, "method": "Learned potentials made this structure. NEP89 quenched the two films, and PET-MAD relaxed them, and then, with every mass set to 25 u, melted the middle of the stack at 5000 K, held it at 3200 K for 4.5 ps, cooled it to 1400 K in 9 ps and then to 100 K, and relaxed it. r²SCAN at 500 eV (PAW, Γ point, dipole correction) then relaxed it for up to 12 steps, towards 0.12 eV/Å. Atoms tagged 0 stayed where the potentials put them, and those tagged 2 moved as one body. The undoped stacks' and crystalline oxides' values were calculated beforehand in the DFT code, with the same PAW files. A threshold shift is the vacuum step of a blank, which is the same stack with a layer of HfO₂, less this stack's.", "check_against_measurements": "This method missed its check: for six elements, differences between mean shifts were 0.32 V off, where 0.25 was allowed and predicting no change gives 0.44. That supports a large change's direction, and not its size. The other quantities are unchecked. Measured with Y alone, in other stacks: −0.14 V for 0.1 nm of its oxide, and −0.22 V for 0.7 nm (Zheng et al., IEEE Transactions on Electron Devices, 2022).", "limits": "There is no silicon channel, gate metal or fixed charge, and the layer was put at the interface by hand. The potentials have no explicit long-range electrostatics. PET-MAD's energies favour large dipoles more than r²SCAN's do, so it probably exaggerates differences between layers. The slab's free faces can set its gap. The melt's height is fixed by an assumed volume for each oxide, which the added thickness mostly repeats.", "note": "This is one small glass. Its step scatters from glass to glass by 0.6 to 1.2 V, depending on the layer, so only the mean of many is a prediction. A state's shares are as the DFT code divides it among the atoms, and another division would give other shares.", "zero_of_the_shifts": "The blank only adds HfO₂ to HfO₂, which should shift nothing, yet its vacuum step lies 0.26 ± 0.05 V from that of the stack with no layer, for an unknown cause. So the zero of these shifts is unsure by about that much, and those from the blank were mostly more negative than the measured ones. This layer's mean shift is negative from the blank and positive from the stack with no layer, so the calculation doesn't show which way it moves a threshold.", "threshold_shift_of_all_cells_V": {"mean": -0.255, "standard_error": 0.076, "cells": 125, "mean_from_the_stack_with_no_layer": 0.014}, "r2SCAN": {"vacuum_step_hafnia_less_silica_eV": -1.194, "slab_gap_eV": 3.957, "highest_filled_state_shares": {"O": 0.96, "Si": 0.0, "Hf": 0.04, "Ta": 0.0, "Y": 0.0}, "lowest_empty_state_shares": {"O": 0.35, "Si": 0.01, "Hf": 0.07, "Ta": 0.54, "Y": 0.03}, "threshold_shift_V": -0.702, "largest_force_left_eV_per_angstrom": 0.092, "dopants": {"Ta": {"effective_coordination_number": 5.77, "oxygen_bond_angstrom": 1.982, "share_of_its_oxygens_on_Si": 0.3, "share_of_its_oxygens_on_Hf": 0.57}, "Y": {"effective_coordination_number": 5.08, "oxygen_bond_angstrom": 2.252, "share_of_its_oxygens_on_Si": 0.31, "share_of_its_oxygens_on_Hf": 0.44}}, "Si_O_Si_bridges": 43, "oxygens_on_one_Si": 10, "O_O_bonds": 0}, "structure_from_the_learned_potentials": {"cell_angstrom": [10.5, 10.5, 30.0], "elements": "O O O O Si Si O Si Si Si Si O O Si O O O O Si O O O Si O O O Si Si O Si Si Si Si O O O O Si O O O Si O Si O O O O Si O O O O O O Si Si O Si O O O O O Si O O O O Si O O Hf O O O O O O O O O O O O O O Hf O Hf O Hf O O Hf O O O O O Hf Hf O Hf O O O O O Hf O Hf Hf Hf O Hf O Hf O Hf O O O O O O Hf Hf Hf O Hf O O O Hf Hf Hf O O O O Hf Hf O O O O O O O O O Ta O O O O Ta O O O Y Y Ta O Y Ta Y", "tags": "111001101011111101001001001001000101011101111011100000110100111010100101112111121122211222112212121121212222222112221212121211122212112121121112111111111111111111111111", "positions_angstrom": [[0.747, 4.095, 18.538], [8.335, 7.13, 12.353], [1.499, 5.03, 14.221], [1.158, 9.436, 7.56], [10.282, 9.322, 8.367], [7.185, 6.02, 12.635], [4.411, 1.63, 12.589], [3.871, 9.848, 6.875], [1.223, 4.232, 12.816], [7.702, 5.45, 6.826], [3.73, 0.279, 9.779], [4.382, 7.162, 11.231], [0.679, 6.944, 10.1], [9.158, 8.269, 13.154], [3.994, 8.896, 13.258], [10.169, 3.868, 12.624], [6.388, 6.367, 6.627], [2.158, 0.292, 13.101], [8.786, 3.986, 9.219], [4.925, 8.612, 6.705], [10.273, 4.556, 9.535], [4.45, 1.598, 9.196], [5.206, 7.167, 7.388], [9.103, 0.685, 15.243], [5.641, 7.363, 8.953], [8.546, 9.056, 5.787], [3.846, 8.619, 11.664], [4.771, 2.083, 7.683], [7.656, 3.997, 6.092], [1.076, 5.381, 10.009], [1.164, 9.407, 5.949], [3.706, 4.853, 8.283], [9.131, 0.048, 6.19], [4.753, 4.994, 9.528], [3.899, 6.18, 7.347], [8.287, 3.457, 10.679], [9.299, 10.493, 7.819], [8.681, 3.385, 12.262], [8.34, 9.69, 13.289], [6.372, 6.397, 13.948], [9.624, 7.906, 7.906], [10.492, 0.921, 16.106], [2.301, 8.673, 11.192], [8.161, 0.702, 13.89], [4.551, 9.82, 10.808], [0.422, 7.996, 5.541], [2.588, 1.06, 10.693], [6.541, 5.848, 11.16], [5.346, 6.353, 10.21], [3.931, 3.467, 7.451], [6.352, 2.299, 7.551], [4.395, 0.877, 6.64], [0.125, 0.099, 5.483], [2.744, 9.601, 5.69], [9.533, 7.665, 14.609], [2.809, 1.492, 12.251], [9.46, 7.758, 6.27], [0.018, 8.451, 12.321], [7.792, 2.586, 6.897], [8.871, 6.288, 6.05], [1.635, 5.053, 11.497], [7.704, 4.46, 13.043], [4.124, 0.711, 14.978], [8.246, 1.367, 5.908], [5.091, 1.697, 14.073], [8.867, 2.793, 8.108], [2.131, 2.872, 12.811], [2.251, 5.004, 8.982], [7.91, 5.144, 8.432], [0.769, 8.342, 10.907], [3.472, 9.816, 8.463], [0.051, 9.432, 9.94], [2.047, 2.534, 19.058], [0.349, 5.712, 20.573], [1.401, 9.399, 24.514], [6.95, 6.288, 17.01], [9.094, 2.587, 18.586], [8.322, 2.505, 20.92], [5.105, 10.25, 18.593], [6.643, 5.901, 24.517], [3.087, 9.288, 20.854], [2.674, 0.486, 18.791], [1.715, 7.649, 22.697], [9.458, 9.404, 24.464], [9.455, 5.908, 24.472], [6.222, 4.178, 18.859], [8.891, 5.051, 18.645], [5.496, 0.652, 24.086], [4.246, 4.159, 22.504], [8.088, 5.905, 22.995], [3.262, 7.447, 18.646], [4.339, 7.598, 20.438], [4.245, 0.652, 22.499], [6.971, 4.154, 22.701], [7.085, 5.966, 19.167], [6.97, 0.653, 22.701], [2.982, 6.065, 20.867], [4.201, 5.911, 24.462], [5.556, 5.812, 20.624], [2.906, 2.385, 17.134], [5.499, 4.153, 24.089], [4.266, 0.402, 20.382], [6.969, 7.653, 22.704], [4.736, 3.957, 20.393], [1.718, 0.652, 22.697], [9.498, 0.653, 22.511], [9.457, 2.403, 24.466], [6.644, 9.403, 24.517], [1.716, 4.155, 22.691], [2.833, 9.401, 22.981], [4.202, 9.404, 24.454], [9.403, 0.804, 20.295], [4.115, 0.74, 17.073], [0.253, 0.651, 24.092], [9.497, 4.155, 22.512], [5.495, 7.652, 24.09], [0.221, 9.726, 20.025], [0.254, 4.152, 24.093], [8.337, 9.382, 20.835], [0.251, 7.65, 24.095], [3.458, 9.306, 16.39], [1.4, 5.898, 24.515], [6.843, 9.076, 17.175], [1.4, 2.405, 24.508], [5.561, 2.078, 19.99], [3.164, 2.315, 20.786], [6.977, 2.356, 18.417], [2.836, 5.903, 22.984], [8.086, 9.403, 22.993], [4.203, 2.404, 24.453], [9.727, 4.024, 20.295], [6.644, 2.403, 24.513], [0.731, 7.558, 19.083], [3.27, 4.217, 19.056], [8.088, 2.403, 22.992], [1.263, 9.374, 18.375], [2.835, 2.404, 22.979], [5.698, 9.374, 20.736], [7.846, 3.461, 16.55], [9.498, 7.65, 22.511], [0.436, 2.24, 20.338], [1.882, 5.883, 19.146], [9.732, 7.61, 20.438], [4.245, 7.651, 22.501], [9.782, 5.549, 16.125], [5.803, 7.592, 18.974], [10.473, 0.296, 17.627], [5.771, 1.782, 17.013], [8.31, 6.004, 20.86], [0.36, 8.164, 16.771], [4.911, 3.205, 14.651], [7.777, 0.511, 18.991], [9.556, 3.9, 17.143], [1.891, 7.941, 14.539], [6.596, 1.072, 14.163], [0.145, 2.564, 16.198], [8.588, 1.869, 12.832], [2.713, 9.659, 14.537], [8.371, 7.832, 18.886], [4.492, 5.559, 16.112], [1.889, 5.882, 16.815], [3.021, 4.118, 15.727], [6.386, 4.778, 15.397], [6.894, 9.316, 19.163], [1.275, 0.162, 15.472], [4.821, 7.532, 16.983], [0.792, 6.77, 15.584], [8.457, 7.786, 16.614]]}, "structure_after_r2SCAN": {"cell_angstrom": [10.5, 10.5, 30.0], "elements": "O O O O Si Si O Si Si Si Si O O Si O O O O Si O O O Si O O O Si Si O Si Si Si Si O O O O Si O O O Si O Si O O O O Si O O O O O O Si Si O Si O O O O O Si O O O O Si O O Hf O O O O O O O O O O O O O O Hf O Hf O Hf O O Hf O O O O O Hf Hf O Hf O O O O O Hf O Hf Hf Hf O Hf O Hf O Hf O O O O O O Hf Hf Hf O Hf O O O Hf Hf Hf O O O O Hf Hf O O O O O O O O O Ta O O O O Ta O O O Y Y Ta O Y Ta Y", "tags": "111001101011111101001001001001000101011101111011100000110100111010100101112111121122211222112212121121212222222112221212121211122212112121121112111111111111111111111111", "positions_angstrom": [[0.331, 3.674, 18.308], [8.443, 6.94, 12.202], [1.239, 4.802, 14.149], [1.158, 9.436, 7.56], [10.282, 9.322, 8.367], [7.238, 5.934, 12.6], [4.242, 1.444, 12.469], [3.871, 9.848, 6.875], [1.068, 4.044, 12.726], [7.702, 5.45, 6.826], [3.722, 0.269, 9.76], [4.307, 7.089, 11.156], [0.619, 6.885, 10.1], [9.126, 8.148, 13.04], [3.82, 8.702, 13.175], [10.041, 3.641, 12.477], [6.388, 6.367, 6.627], [1.973, 0.095, 12.914], [8.786, 3.986, 9.219], [4.925, 8.612, 6.705], [10.267, 4.506, 9.54], [4.45, 1.598, 9.196], [5.206, 7.167, 7.388], [8.789, 0.372, 15.204], [5.641, 7.363, 8.953], [8.546, 9.056, 5.787], [3.778, 8.55, 11.57], [4.771, 2.083, 7.683], [7.656, 3.997, 6.092], [1.06, 5.341, 10.002], [1.164, 9.407, 5.949], [3.706, 4.853, 8.283], [9.131, 0.048, 6.19], [4.779, 4.961, 9.498], [3.899, 6.18, 7.347], [8.189, 3.379, 10.612], [9.299, 10.493, 7.819], [8.531, 3.206, 12.194], [8.216, 9.508, 13.106], [6.562, 6.375, 13.984], [9.624, 7.906, 7.906], [10.238, 0.603, 15.99], [2.271, 8.627, 11.012], [7.945, 0.473, 13.797], [4.519, 9.782, 10.794], [0.422, 7.996, 5.541], [2.484, 0.997, 10.568], [6.488, 5.826, 11.178], [5.337, 6.326, 10.183], [3.931, 3.467, 7.451], [6.352, 2.299, 7.551], [4.395, 0.877, 6.64], [0.125, 0.099, 5.483], [2.744, 9.601, 5.69], [9.41, 7.513, 14.498], [2.643, 1.331, 12.153], [9.46, 7.758, 6.27], [0.03, 8.411, 12.304], [7.792, 2.586, 6.897], [8.871, 6.288, 6.05], [1.563, 4.935, 11.485], [7.595, 4.322, 12.977], [3.842, 0.422, 14.799], [8.246, 1.367, 5.908], [4.869, 1.404, 13.97], [8.867, 2.793, 8.108], [1.987, 2.7, 12.768], [2.251, 5.004, 8.982], [7.91, 5.144, 8.432], [0.728, 8.303, 10.86], [3.472, 9.816, 8.463], [-0.011, 9.41, 9.943], [1.615, 2.07, 18.772], [-0.087, 5.221, 20.358], [0.926, 8.933, 24.235], [6.548, 5.855, 16.819], [8.712, 2.193, 18.278], [7.869, 2.027, 20.608], [4.773, 9.82, 18.365], [6.168, 5.435, 24.238], [2.602, 8.856, 20.54], [2.406, 0.098, 18.587], [1.24, 7.182, 22.418], [8.983, 8.938, 24.186], [8.98, 5.442, 24.193], [5.8, 3.726, 18.608], [8.475, 4.63, 18.405], [5.021, 0.185, 23.807], [3.77, 3.692, 22.225], [7.612, 5.438, 22.716], [2.772, 7.214, 18.401], [3.901, 7.172, 20.169], [3.77, 0.185, 22.22], [6.496, 3.687, 22.422], [6.642, 5.518, 18.91], [6.495, 0.186, 22.422], [2.555, 5.622, 20.585], [3.726, 5.445, 24.183], [5.101, 5.369, 20.354], [2.566, 1.989, 16.893], [5.024, 3.686, 23.81], [3.882, -0.016, 20.134], [6.494, 7.187, 22.425], [4.292, 3.516, 20.122], [1.243, 0.185, 22.418], [9.022, 0.186, 22.232], [8.982, 1.936, 24.187], [6.169, 8.937, 24.238], [1.241, 3.689, 22.412], [2.358, 8.934, 22.702], [3.727, 8.938, 24.175], [9.042, 0.342, 20.016], [3.816, 0.394, 16.878], [-0.222, 0.184, 23.813], [9.022, 3.689, 22.233], [5.02, 7.186, 23.811], [-0.199, 9.242, 19.85], [-0.222, 3.685, 23.814], [7.864, 8.894, 20.558], [-0.224, 7.184, 23.816], [3.15, 9.022, 16.172], [0.924, 5.431, 24.236], [6.417, 8.612, 16.897], [0.925, 1.938, 24.229], [5.154, 1.63, 19.755], [2.729, 1.895, 20.517], [6.648, 1.933, 18.236], [2.361, 5.436, 22.705], [7.61, 8.937, 22.714], [3.728, 1.937, 24.174], [9.292, 3.564, 20.034], [6.169, 1.936, 24.234], [0.297, 7.082, 18.914], [2.854, 3.779, 18.765], [7.612, 1.936, 22.713], [1.081, 8.863, 18.356], [2.36, 1.938, 22.7], [5.261, 8.908, 20.503], [7.519, 3.146, 16.223], [9.023, 7.183, 22.232], [0.01, 1.793, 20.093], [1.424, 5.425, 18.922], [9.266, 7.145, 20.177], [3.77, 7.185, 22.222], [9.457, 5.299, 15.945], [5.372, 7.155, 18.727], [10.413, 0.057, 17.528], [5.502, 1.359, 16.798], [7.851, 5.553, 20.598], [0.212, 7.887, 16.664], [4.678, 2.897, 14.566], [7.436, 0.036, 18.697], [9.196, 3.576, 16.871], [1.705, 7.599, 14.397], [6.358, 0.75, 14.008], [-0.148, 2.257, 15.984], [8.371, 1.715, 12.807], [2.41, 9.39, 14.361], [7.954, 7.387, 18.592], [4.168, 5.324, 15.748], [1.568, 5.5, 16.698], [2.733, 3.801, 15.587], [6.107, 4.514, 15.136], [6.493, 8.866, 18.922], [0.908, -0.169, 15.181], [4.469, 7.244, 16.707], [0.55, 6.504, 15.461], [8.021, 7.33, 16.299]]}, "run_times": ["melt and quench of 2 cells with the learned potential PET-MAD, 64 runs (168 atoms): 2,266 to 6,217 s each on 4 vCPUs (AMD EPYC, Intel Xeon).", "r²SCAN relaxation, 128 runs (168 atoms): 132 to 744 s each on 16 vCPUs (AMD EPYC, Intel Xeon).", "HSE06 single point, 4 runs (168 atoms): 416 to 631 s each on 16 vCPUs (AMD EPYC)."]}